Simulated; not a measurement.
{"formula": "MnGaAlSe4", "space_group": "I-4", "property": "infrared spectrum", "method": {"name": "r²SCAN+rVV10, from the harmonic vibrations at Γ and the Born charges, with those charges from Berry phases, and with the electronic permittivity in HSE06", "program": "dft", "known_error": "In our tests of r²SCAN on 200 measured infrared and Raman lines of 41 crystals, half of the frequencies were within 1.6% and nine in ten within 7%, soft ones worst, but no intensity was compared with a measurement; none of those tests was on a magnet."}, "notes": ["In our tests HSE06's electronic permittivity was 5% below the measured one in MnO, and 7 to 25% below PBEsol+U's in four oxides.", "By symmetry, the optical modes are 3A, seen in Raman spectra alone; and 5B + 5E, seen in both Raman and infrared spectra.", "Only a few kinds of bond are examined in naming a mode's motion, so it may also stretch others.", "The magnetic order has less symmetry than the atoms, and the modes are averaged over its domains, so any splitting that it causes is left out.", "The lines are at their harmonic, transverse frequencies. Stability away from Γ wasn't calculated. Intensities are areas, averaged over directions and for a mole of the formula as it's written. A relative one has the largest as 100, and is null where symmetry forbids the line. Brackets give the direction of the field that is absorbed. Only the main shares of the kinetic energy are given.", "The remaining notes are on the crystal's structure and ground state.", "Without a U, the gap in r²SCAN+rVV10 of a compound with moments on an open d shell can be several times too narrow.", "r²SCAN+rVV10 can choose the wrong magnetic order, or give one to a crystal that really has none."], "structure": {"cell": {"a": 5.668, "c": 10.735}, "sites": [["Mn", "2a", 0, 0, 0], ["Ga", "2b", 0, 0, 0.5], ["Al", "2c", 0, 0.5, 0.25], ["Se", "8g", 0.2343, 0.2471, 0.6352]], "relaxed_in": "r²SCAN+rVV10", "starting_structure": "a calculated one from the Open Quantum Materials Database"}, "values": {"infrared_active_lines": 10, "strongest_line_cm-1": 365, "its_intensity_km_per_mol": 520, "total_intensity_km_per_mol": 1710, "highest_polar_longitudinal_frequency_cm-1": 385, "lines": [{"frequency_cm-1": 78, "symmetry": "E (⊥ c)", "relative_intensity": 2, "raman_active": true, "kinetic_energy": "Se 74%, Mn 18%"}, {"frequency_cm-1": 92, "symmetry": "B (∥ c)", "relative_intensity": 0, "raman_active": true, "kinetic_energy": "Se 40%, Mn 34%, Ga 26%"}, {"frequency_cm-1": 112, "symmetry": "E (⊥ c)", "relative_intensity": 3, "raman_active": true, "kinetic_energy": "Se 59%, Ga 25%"}, {"frequency_cm-1": 132, "symmetry": "B (∥ c)", "relative_intensity": 4, "raman_active": true, "kinetic_energy": "Se 86%"}, {"frequency_cm-1": 136, "symmetry": "A", "relative_intensity": null, "raman_active": true, "kinetic_energy": "Se 100%"}, {"frequency_cm-1": 180, "symmetry": "A", "relative_intensity": null, "raman_active": true, "kinetic_energy": "Se 100%"}, {"frequency_cm-1": 208, "symmetry": "A", "relative_intensity": null, "raman_active": true, "kinetic_energy": "Se 100%"}, {"frequency_cm-1": 214, "symmetry": "E (⊥ c)", "relative_intensity": 32, "raman_active": true, "kinetic_energy": "Mn 62%, Se 35%"}, {"frequency_cm-1": 228, "symmetry": "B (∥ c)", "relative_intensity": 30, "raman_active": true, "kinetic_energy": "Mn 51%, Se 43%"}, {"frequency_cm-1": 238, "symmetry": "E (⊥ c)", "relative_intensity": 75, "raman_active": true, "kinetic_energy": "Ga 51%, Se 48%", "motion": "stretches Ga–Se"}, {"frequency_cm-1": 251, "symmetry": "B (∥ c)", "relative_intensity": 28, "raman_active": true, "kinetic_energy": "Ga 51%, Se 49%", "motion": "stretches Ga–Se"}, {"frequency_cm-1": 323, "symmetry": "B (∥ c)", "relative_intensity": 55, "raman_active": true, "kinetic_energy": "Al 81%, Se 15%", "motion": "stretches Al–Se"}, {"frequency_cm-1": 365, "symmetry": "E (⊥ c)", "relative_intensity": 100, "raman_active": true, "kinetic_energy": "Al 83%, Se 16%", "motion": "stretches Al–Se"}]}, "ground_state": {"method": "r²SCAN+rVV10", "program": "dft", "energy_above_hull_meV_per_atom": 0, "magnetic_order": "antiferromagnetic"}, "notes_on_the_results": {"notes": ["The Born charges, as means over directions and each element's atoms, are 1.91 for Mn, 2.64 for Ga, 2.51 for Al and −1.76 for Se. A line's dipole needn't follow from the mean Born charges, since their principal values run from −2.30 to −0.93 for Se."]}, "run_times": {"this_property": ["r²SCAN+rVV10 finite-difference Γ-point phonons with their ground state (14 atoms, 60 k-points, spin-polarised): 9.4 min on 16 vCPUs (AMD EPYC).", "r²SCAN+rVV10 single point with Berry-phase polarisation, 43 runs (14 atoms, 75 k-points, spin-polarised): 18 to 35 s each on 16 vCPUs (AMD EPYC), summing to 20 min.", "HSE06 single point (14 atoms, 18 k-points, spin-polarised): 42 s on 16 vCPUs (AMD EPYC).", "HSE06 DFPT permittivity and Born charges with their ground state (14 atoms, 18 k-points, further k-points of its own for the field's response, spin-polarised): 17 min on 32 vCPUs (AMD EPYC).", "Together these used 17 vCPU-hours."]}}